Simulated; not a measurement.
{"formula": "Mg2CdO3", "space_group": "Cc", "property": "infrared spectrum", "method": {"name": "r²SCAN, from the harmonic vibrations at Γ and the Born charges", "program": "dft", "known_error": "In our tests of r²SCAN on 200 measured infrared and Raman lines of 41 crystals, half of the frequencies were within 1.6% and nine in ten within 7%, soft ones worst, but no intensity was compared with a measurement."}, "notes": ["By symmetry, the optical modes are 16A′ + 17A″, seen in both Raman and infrared spectra.", "Only a few kinds of bond are examined in naming a mode's motion, so it may also stretch others.", "The lines are at their harmonic, transverse frequencies. Stability away from Γ wasn't calculated. Intensities are areas, averaged over directions and for a mole of the formula as it's written. A relative one has the largest as 100. Brackets give the direction of the field that is absorbed. Only the main shares of the kinetic energy are given.", "The remaining notes are on the crystal's structure and ground state.", "The gap of an oxide of Zn, Cd, In or tetravalent Sn in r²SCAN is often half the real one."], "caution": "The crystal's structure or ground state is in some doubt; see the notes after the results.", "structure": {"cell": {"a": 5.773, "b": 10.069, "c": 5.73, "beta": 108.78}, "sites": [["Mg", "4a", 0, 0.0827, 0], ["Mg", "4a", 0.0006, 0.2448, 0.4994], ["Cd", "4a", 0.0028, 0.4135, 0.0071], ["O", "4a", 0.3568, 0.0992, 0.1043], ["O", "4a", 0.362, 0.2666, 0.6335], ["O", "4a", 0.4041, 0.4187, 0.1359]], "relaxed_in": "r²SCAN", "starting_structure": "a calculated one from the Alexandria database"}, "values": {"infrared_active_lines": 33, "strongest_line_cm-1": 495, "its_intensity_km_per_mol": 519, "total_intensity_km_per_mol": 3022, "highest_polar_longitudinal_frequency_cm-1": 655, "lines": [{"frequency_cm-1": 80, "symmetry": "A″ (∥ b)", "relative_intensity": 0, "raman_active": true, "kinetic_energy": "Cd 83%"}, {"frequency_cm-1": 87, "symmetry": "A′ (⊥ b)", "relative_intensity": 0, "raman_active": true, "kinetic_energy": "Cd 77%"}, {"frequency_cm-1": 102, "symmetry": "A″ (∥ b)", "relative_intensity": 0, "raman_active": true, "kinetic_energy": "Cd 83%"}, {"frequency_cm-1": 132, "symmetry": "A′ (⊥ b)", "relative_intensity": 2, "raman_active": true, "kinetic_energy": "Cd 39%, Mg 36%, O 24%"}, {"frequency_cm-1": 172, "symmetry": "A′ (⊥ b)", "relative_intensity": 3, "raman_active": true, "kinetic_energy": "Mg 42%, Cd 32%, O 26%"}, {"frequency_cm-1": 179, "symmetry": "A″ (∥ b)", "relative_intensity": 3, "raman_active": true, "kinetic_energy": "Mg 39%, Cd 36%, O 25%"}, {"frequency_cm-1": 203, "symmetry": "A″ (∥ b)", "relative_intensity": 1, "raman_active": true, "kinetic_energy": "Mg 56%, O 29%"}, {"frequency_cm-1": 228, "symmetry": "A′ (⊥ b)", "relative_intensity": 0, "raman_active": true, "kinetic_energy": "Mg 54%, O 31%, Cd 15%"}, {"frequency_cm-1": 265, "symmetry": "A′ (⊥ b)", "relative_intensity": 4, "raman_active": true, "kinetic_energy": "Mg 57%, O 32%"}, {"frequency_cm-1": 268, "symmetry": "A″ (∥ b)", "relative_intensity": 0, "raman_active": true, "kinetic_energy": "Mg 60%, O 33%"}, {"frequency_cm-1": 336, "symmetry": "A′ (⊥ b)", "relative_intensity": 10, "raman_active": true, "kinetic_energy": "Mg 58%, O 35%"}, {"frequency_cm-1": 350, "symmetry": "A″ (∥ b)", "relative_intensity": 2, "raman_active": true, "kinetic_energy": "Mg 55%, O 34%"}, {"frequency_cm-1": 362, "symmetry": "A′ (⊥ b)", "relative_intensity": 3, "raman_active": true, "kinetic_energy": "Mg 70%, O 25%"}, {"frequency_cm-1": 367, "symmetry": "A″ (∥ b)", "relative_intensity": 6, "raman_active": true, "kinetic_energy": "Mg 58%, O 36%"}, {"frequency_cm-1": 389, "symmetry": "A′ (⊥ b)", "relative_intensity": 64, "raman_active": true, "kinetic_energy": "O 85%"}, {"frequency_cm-1": 404, "symmetry": "A″ (∥ b)", "relative_intensity": 24, "raman_active": true, "kinetic_energy": "O 56%, Mg 40%"}, {"frequency_cm-1": 435, "symmetry": "A″ (∥ b)", "relative_intensity": 6, "raman_active": true, "kinetic_energy": "O 67%, Mg 31%"}, {"frequency_cm-1": 438, "symmetry": "A″ (∥ b)", "relative_intensity": 34, "raman_active": true, "kinetic_energy": "Mg 62%, O 37%"}, {"frequency_cm-1": 441, "symmetry": "A′ (⊥ b)", "relative_intensity": 23, "raman_active": true, "kinetic_energy": "O 76%, Mg 23%"}, {"frequency_cm-1": 455, "symmetry": "A′ (⊥ b)", "relative_intensity": 78, "raman_active": true, "kinetic_energy": "O 74%, Mg 25%"}, {"frequency_cm-1": 460, "symmetry": "A″ (∥ b)", "relative_intensity": 3, "raman_active": true, "kinetic_energy": "O 70%, Mg 30%"}, {"frequency_cm-1": 492, "symmetry": "A″ (∥ b)", "relative_intensity": 47, "raman_active": true, "kinetic_energy": "O 71%, Mg 29%", "motion": "stretches Mg–O"}, {"frequency_cm-1": 495, "symmetry": "A′ (⊥ b)", "relative_intensity": 100, "raman_active": true, "kinetic_energy": "O 63%, Mg 37%", "motion": "stretches Mg–O"}, {"frequency_cm-1": 497, "symmetry": "A″ (∥ b)", "relative_intensity": 7, "raman_active": true, "kinetic_energy": "O 79%, Mg 21%", "motion": "stretches Mg–O"}, {"frequency_cm-1": 501, "symmetry": "A′ (⊥ b)", "relative_intensity": 4, "raman_active": true, "kinetic_energy": "O 75%, Mg 25%", "motion": "stretches Mg–O"}, {"frequency_cm-1": 514, "symmetry": "A′ (⊥ b)", "relative_intensity": 29, "raman_active": true, "kinetic_energy": "O 72%, Mg 28%", "motion": "stretches Mg–O"}, {"frequency_cm-1": 521, "symmetry": "A″ (∥ b)", "relative_intensity": 20, "raman_active": true, "kinetic_energy": "O 85%, Mg 15%", "motion": "stretches Mg–O"}, {"frequency_cm-1": 522, "symmetry": "A′ (⊥ b)", "relative_intensity": 19, "raman_active": true, "kinetic_energy": "O 72%, Mg 28%", "motion": "stretches Mg–O"}, {"frequency_cm-1": 525, "symmetry": "A″ (∥ b)", "relative_intensity": 26, "raman_active": true, "kinetic_energy": "O 79%, Mg 21%", "motion": "stretches Mg–O"}, {"frequency_cm-1": 529, "symmetry": "A′ (⊥ b)", "relative_intensity": 10, "raman_active": true, "kinetic_energy": "O 76%, Mg 24%", "motion": "stretches Mg–O"}, {"frequency_cm-1": 531, "symmetry": "A″ (∥ b)", "relative_intensity": 2, "raman_active": true, "kinetic_energy": "O 83%, Mg 17%", "motion": "stretches Mg–O"}, {"frequency_cm-1": 557, "symmetry": "A″ (∥ b)", "relative_intensity": 15, "raman_active": true, "kinetic_energy": "O 71%, Mg 29%", "motion": "stretches Mg–O"}, {"frequency_cm-1": 558, "symmetry": "A′ (⊥ b)", "relative_intensity": 38, "raman_active": true, "kinetic_energy": "O 72%, Mg 28%", "motion": "stretches Mg–O"}]}, "ground_state": {"method": "r²SCAN", "program": "dft", "energy_above_hull_meV_per_atom": 126, "magnetic_order": "none"}, "notes_on_the_results": {"notes": ["The Born charges, as means over directions and each element's atoms, are 1.85 for Mg, 2.11 for Cd and −1.94 for O.", "The remaining notes are on the crystal's structure and ground state.", "Another structure of this formula, one from OQMD in space group P-3m1, lies 72 meV per atom below the crystal."]}, "run_times": {"this_property": ["r²SCAN DFPT Γ-point phonons, permittivity and Born charges with their ground state (12 atoms, 96 k-points, further k-points of its own for the field's response): 75 s on 16 vCPUs (AMD EPYC)."]}}